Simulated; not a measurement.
{"formula": "Ni4TiGeO8", "space_group": "F-43m", "property": "magnetic ground state among collinear orders", "method": {"name": "r²SCAN+U (U = 2.4 eV on Ni and 1.4 eV on Ti)", "program": "dft", "known_error": "On oxides and halides with a U in our tests, it told rightly whether a magnet has a net moment or is an antiferromagnet in 158 of 184, missed measured ordered moments by 0.3 μB on average, and gave an order to 10 of 11 that really have none. Its competing phases and elements may have used one too. Put on one zero, their energies agreed within 0.13 meV per atom in nine of ten, but about one magnetic run in fifty ended in another state."}, "notes": ["The moments are spins alone, and a site's is that within a sphere whose radius is about 0.4 of its atom's shortest bond.", "A label such as O1 counts that element's sites, in the structure's order.", "In our tests on oxides of divalent Mn or Ni, the gap in r²SCAN with a U was mostly too narrow, by up to 1.8 eV."], "caution": "Some of these results are doubtful; see the notes after them.", "structure": {"cell": {"a": 8.298}, "sites": [["Ni", "16e", 0.6256, 0.6256, 0.6256], ["Ti", "4a", 0, 0, 0], ["Ge", "4c", 0.25, 0.25, 0.25], ["O", "16e", 0.3744, 0.3744, 0.3744], ["O", "16e", 0.8723, 0.8723, 0.8723]], "relaxed_in": "r²SCAN+U (U = 2.4 eV on Ni and 1.4 eV on Ti)", "starting_structure": "a calculated one from the Materials Project"}, "values": {"magnetic_order": "antiferromagnetic", "kind_of_order_is_decided_in_this_method": true, "net_moment_μB_per_formula_unit": 0.0, "site_moments_μB": {"Ni": [1.69, -1.69], "O1": [0.04, -0.04], "O2": [0.09, -0.09]}, "list_of_orders": [{"order": "the ground state's order (spins opposed in none of the Ni–Ni pairs at 2.92 Å and 2/3 at 2.95 Å)", "energy_meV_per_magnetic_atom": -1.9}, {"order": "spins opposed in none of the Ni–Ni pairs at 2.92 Å and half at 2.95 Å", "energy_meV_per_magnetic_atom": -1.9}, {"order": "parallel spins", "energy_meV_per_magnetic_atom": 0}, {"order": "spins opposed in half of the Ni–Ni pairs at 2.92 Å and none at 2.95 Å", "energy_meV_per_magnetic_atom": 1.1}]}, "ground_state": {"method": "r²SCAN+U", "program": "dft", "energy_above_hull_meV_per_atom": 2}, "notes_on_the_results": {"notes": ["By their coarse meshes of k-points, the list's energies can be several meV off.", "Spins are parallel out to 2.92 Å, and opposed in 2/3 of the Ni–Ni pairs at 2.95 Å. The spins form (100) layers 2.1 Å apart, two up and two down.", "This is the lowest state found from nine collinear starts. The list's distances and energies, per Ni, are from rougher runs with fewer k-points, on the structure relaxed from parallel spins. With the full k-points, and relaxed only where that promised a gain, this state lies 1.9 meV per Ni below parallel spins. Relaxing this order promised next to no gain, so its structure is the one to which the parallel start relaxed. The list leaves out further states, from +1.3 up."]}}